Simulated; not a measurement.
{"subject": "Diffusion of one Ni adatom on Ru(10-10)", "series": ["Adatoms on Ru(10-10), in which the adatom changes", "Ni adatoms on metals' hcp (10-10) faces, in which the substrate's metal changes"], "substrate": "The cell has Ru₆₄ and one adatom, in 10.76 × 8.49 Å at 90°, and is 23.3 Å high. It was cut from the hcp crystal (a = 2.691 Å in PBEsol, and r²SCAN+rVV10's c/a of 1.577), with close-packed rows along x, and its lowest 24 atoms are held. The clean slab was relaxed in each semilocal method, also from one random shake, which found nothing lower by over 0.02 eV. No other reconstruction was tried, whatever the real face does.", "method": {"PBEsol": "Plane-wave PAW in the DFT code, with a cutoff of 420 eV (the middle of a smooth one), 3 × 4 k-points shifted off Γ, Gaussian smearing of 0.15 eV extrapolated to zero, and a dipole correction. Sites and saddles were run without spin, unless a test of each found a lower magnetic state. Each site and saddle is converged to 0.03 eV/Å on DFT's own forces, and each saddle's DFT curvature along its path is negative or nearly zero, unless a doubt says otherwise. Forces had an SCF tolerance of 1e-6 eV an atom, which is looser than the default. Each energy had the default, and the program's search for lower electronic states. In a magnetic slab that search keeps the order of the slab's moments.", "r²SCAN+rVV10": "Converged in the same way at its own lattice constant (+0.2%), with a cutoff of 510 eV. Its points began at PBEsol's, and it had no search of its own for other sites or paths.", "RPBE": "Converged in the same way at its own lattice constant (+1.6%), with a cutoff of 420 eV. Its points began at PBEsol's, and it had no search of its own for other sites or paths.", "search": "The learned potential PET-OMat-S v1.0.0 and then PET-OMAD-S v1.0.0, corrected to this case's 35 PBEsol points, proposed the structures. From 10 unlike places it found 2 sites and traced 2 paths between sites, and 1 exchange with one surface atom, of which DFT followed the lowest if it came within about 0.6 eV of the hops. Every energy here is DFT's, but which sites a saddle joins, and the stability of each point in other directions, rest on that corrected potential. An exchange that DFT didn't follow can still end far below the adatom's lowest site.", "left_out": "The energies have no zero-point or thermal part, and no spin–orbit coupling. The cell is neutral, and the surface has no defects but those named."}, "known_errors": ["Against 87 measured barriers on flat faces, mostly of metals, r²SCAN+rVV10's median error is 26% (0.08 eV), more often too high than too low, which misses our mark of 20%. Between cases that share an adatom or a substrate and differ by over 0.1 eV, it has the right order in 169 of 186 pairs, with a mean error of 47% of the mean difference. The measurements have errors too, and those of different laboratories sometimes differ severalfold. On the 67 that all three have, the median errors are 25% in r²SCAN+rVV10, 26% in PBEsol and 19% in RPBE.", "Against 26 measured adsorption energies of metal atoms, nearly all on metals, r²SCAN+rVV10's median error is 26% (0.53 eV; always guessing the measured median gives 15%), and it binds too strongly in 21. That misses our mark of 10%.", "A harder search from other starts, begun on another potential, was made for 24 random cases of this sort. It changed none of 31 barriers by over 0.03 eV, and 2 more had a value in only one of the searches. Rearranged structures are only met by chance, and it met one over 0.1 eV below the usual search's lowest in 1 of those cases. In one its lowest site was 1.6 eV (20%) higher.", "In 15 random cases on flat metals, two more layers with a finer k-mesh and more vacuum changed barriers by a mean of 0.01 eV (2% of their mean size) and at most 0.03 eV, and adsorption energies by a mean of 0.04 eV (1% or less of their mean size) and at most 0.14 eV. In 1 case the larger cell gave no barrier. In one more the two cells' lowest sites were unlike structures, 2.8 eV apart.", "In 11 random cases on flat metals, a wider cell changed barriers by a mean of 0.01 eV (3% of their mean size) and at most 0.07 eV, and adsorption energies by a mean of 0.04 eV (1% of their mean size) and at most 0.11 eV. In one more the two cells' lowest sites were unlike structures, 1.1 eV apart."], "meanings": "An adsorption energy is from the clean slab and the free atom, and is negative where the atom binds. A barrier for hopping is the highest saddle on the lowest route that was found from the adatom's lowest site to a copy of it, less that site's energy. A structure counts as rearranged, and not as a site, if an atom of the slab has left its place, or if the adatom lies over 2 Å below where it would touch the slab from above (by covalent radii).", "doubts": ["Some of these results are doubtful; see the notes after them."], "energies_eV": {"barrier for hopping, in the easiest direction": {"PBEsol": 0.376, "r²SCAN+rVV10": 0.399, "RPBE": 0.33}, "barrier for hopping, in any other direction": {"PBEsol": 1.091, "r²SCAN+rVV10": 1.111, "RPBE": 0.911}, "adsorption energy": {"PBEsol": -5.214, "r²SCAN+rVV10": -4.503, "RPBE": -4.001}}, "agreement_between_methods": ["The barrier for hopping spans 0.069 eV among these 3 methods, or 19% of their mean size.", "The adsorption energy spans 1.213 eV among these 3 methods, or 27% of their mean size.", "They agree on the sign of each energy that more than one of them gives."], "rates_per_second": {"about": "At 25, 100, 250 and 400 °C, for crossing one copy of that saddle from the site that its barrier counts from, by transition-state theory with no tunnelling or recrossing. Every method takes PBEsol's prefactors, which treat the adatom alone, on a held slab, as a quantum harmonic oscillator. The prefactors haven't been checked against measurements, and an error of 0.1 eV in a barrier changes a rate 49-fold at 25 °C and 5.6-fold at 400 °C.", "hopping, in the easiest direction": {"prefactor": "4.5e12, 4.5e12, 4.5e12, 4.5e12 (from vibrations of 2.8, 3.7 and 7.1 THz at the site, and 2.2 and 7.6 THz across the saddle)", "PBEsol": "2.0e6, 3.7e7, 1.1e9, 6.8e9", "r²SCAN+rVV10": "8.1e5, 1.8e7, 6.4e8, 4.6e9", "RPBE": "1.2e7, 1.6e8, 3.0e9, 1.5e10", "fastest_over_slowest": "15, 8.5, 4.6, 3.3"}, "hopping, in any other direction": {"prefactor": "2.4e12, 2.4e12, 2.4e12, 2.3e12 (from vibrations of 2.8, 3.7 and 7.1 THz at the site, and 4.4 and 7.0 THz across the saddle)", "PBEsol": "8.5e-7, 4.3e-3, 7.3e1, 1.6e4", "r²SCAN+rVV10": "3.9e-7, 2.3e-3, 4.7e1, 1.1e4", "RPBE": "9.4e-4, 1.2e0, 3.9e3, 3.6e5", "fastest_over_slowest": "2.4e3, 5.0e2, 84, 31"}}, "routes_in_PBEsol": {"barrier for hopping, in the easiest direction": "The route runs along the close-packed rows. On the corrected potential the route has 1 move, of 2.7 Å, and advances by (2.7, 0.0) Å.", "barrier for hopping, in any other direction": "The route runs across the close-packed rows. On the corrected potential the route has 2 moves, of 2.5 and 2.6 Å, and advances by (0.0, -4.2) Å."}, "sites_and_saddles_in_PBEsol": {"lowest site": {"place": "a long bridge, in the trough", "nearest_neighbours_A": "2 Ru at 2.44, 2 Ru at 2.50", "height_over_the_clean_slab's_outermost_atom_A": 1.36, "most_displaced_atom_of_the_slab": "Ru, by 0.03 Å", "adatom's_Bader_charge_e": 0.03, "adatom's_Hirshfeld_moment_muB": 0.0, "change_in_the_work_function_eV": -0.17, "atoms_around_the_adatom_A": "Ni 0.00 0.00 0.00; Ru 1.36 0.00 -2.02; Ru -1.36 0.00 -2.02; Ru 0.00 -2.12 -1.33; Ru 0.00 2.12 -1.33; Ru 2.69 -2.12 -1.34; Ru 2.69 2.12 -1.34; Ru -2.69 -2.12 -1.34; Ru -2.69 2.12 -1.34"}, "saddle of the hop in the easiest direction": {"energy_over_the_lowest_site_eV": 0.376, "place": "0.4 Å from a hollow of the trough", "nearest_neighbours_A": "1 Ru at 2.25, 2 Ru at 2.56", "height_over_the_clean_slab's_outermost_atom_A": 1.44, "most_displaced_atom_of_the_slab": "Ru, by 0.13 Å", "adatom's_Bader_charge_e": 0.03, "adatom's_Hirshfeld_moment_muB": 0.0, "change_in_the_work_function_eV": -0.15, "adatom's_rough_share_of_the_motion_along_the_path": 0.97, "atoms_around_the_adatom_A": "Ni 0.00 0.00 0.00; Ru 0.00 -0.43 -2.21; Ru -1.31 1.70 -1.39; Ru 1.31 1.70 -1.39; Ru -1.33 -2.51 -1.40; Ru 1.33 -2.51 -1.40; Ru -2.70 -0.40 -2.08; Ru 2.70 -0.40 -2.08; Ru 0.00 1.73 -3.65"}, "saddle of the hop in another direction": {"energy_over_the_lowest_site_eV": 1.091, "place": "a short bridge, on a row", "nearest_neighbours_A": "2 Ru at 2.28", "height_over_the_clean_slab's_outermost_atom_A": 1.84, "most_displaced_atom_of_the_slab": "Ru, by 0.12 Å", "adatom's_Bader_charge_e": 0.02, "adatom's_Hirshfeld_moment_muB": 0.0, "change_in_the_work_function_eV": -0.27, "adatom's_rough_share_of_the_motion_along_the_path": 0.97, "atoms_around_the_adatom_A": "Ni 0.00 0.00 0.00; Ru 1.44 0.00 -1.76; Ru -1.44 0.00 -1.76; Ru 0.00 2.08 -2.47; Ru 0.00 -2.08 -2.47; Ru 0.00 0.00 -4.05"}}, "clean_surface": {"work_function_eV": {"PBEsol": 4.86, "r²SCAN+rVV10": 4.87, "RPBE": 4.57}, "top_layer's_d_band_centre_from_the_Fermi_level_eV": {"PBEsol": {"Ru": -1.56}}, "largest_Hirshfeld_moment_of_an_atom_muB": {"PBEsol": 0.0, "r²SCAN+rVV10": 0.99, "RPBE": 0.15}}, "free_atom": {"moment_muB": {"PBEsol": 2.0, "r²SCAN+rVV10": 2.0, "RPBE": 2.0}}, "notes_on_the_results": {"doubts": ["For the saddle of the hop in another direction, the program warned in r²SCAN+rVV10 that it couldn't confirm the electronic state as the lowest.", "For the lowest site, saddle of the hop in another direction and clean slab, the program warned in RPBE that it couldn't confirm the electronic state as the lowest.", "The clean slab is magnetic in r²SCAN+rVV10 (up to 0.99 μB on an atom) and RPBE (up to 0.15 μB on an atom), but not in PBEsol. That magnetism may be an error of the functional, which its values then carry."]}, "run_times": ["r²SCAN+rVV10 relaxation of a bulk metal in the DFT code (2 atoms): 12 s on 8 vCPUs (AMD EPYC).", "r²SCAN+rVV10 relaxation of a clean slab (64 atoms): 2,455 s on 16 vCPUs (AMD EPYC).", "PBEsol relaxation of a bulk metal in the DFT code (2 atoms): 8 s on 8 vCPUs (AMD EPYC).", "PBEsol relaxation of a clean slab, 2 runs (64 atoms): 76 to 280 s each on 16 vCPUs (AMD EPYC).", "search for sites and paths on the learned potential PET-OMat-S v1.0.0 (65 atoms): 76 s on 8 vCPUs (AMD EPYC).", "PBEsol single points that steer the search in the DFT code, 6 runs (65 atoms): 57 to 337 s each on 16 vCPUs (AMD EPYC, AMD EPYC 9755, Intel Xeon).", "search for sites and paths on the learned potential PET-OMAD-S v1.0.0, corrected to the DFT points so far, 4 runs (65 atoms): 79 to 240 s each on 8 vCPUs (AMD EPYC, Intel Xeon).", "PBEsol points that settle a minimum, and its search for lower states, in the DFT code, 2 runs (65 atoms): 349 to 423 s each on 16 vCPUs (AMD EPYC, Intel Xeon).", "PBEsol points that settle a saddle, and its search for lower states, in the DFT code, 2 runs (65 atoms): 476 to 859 s each on 16 vCPUs (AMD EPYC, Intel Xeon).", "PBEsol single point of a clean slab, with the search for lower states, in the DFT code (64 atoms): 304 s on 16 vCPUs (AMD EPYC).", "PBEsol states of a free atom in the DFT code (1 atoms): 58 s on 8 vCPUs (AMD EPYC).", "PBEsol single points for the adatom's vibrations in the DFT code, 3 runs (65 atoms): 283 to 333 s each on 16 vCPUs (AMD EPYC 9755, Intel Xeon).", "r²SCAN+rVV10 single point of a clean slab, with the search for lower states, in the DFT code (64 atoms): 709 s on 16 vCPUs (AMD EPYC).", "r²SCAN+rVV10 states of a free atom in the DFT code (1 atoms): 150 s on 8 vCPUs (AMD EPYC).", "r²SCAN+rVV10 points that settle a minimum, and its search for lower states, in the DFT code (65 atoms): 3,807 s on 16 vCPUs (Intel Xeon).", "r²SCAN+rVV10 points that settle a saddle, and its search for lower states, in the DFT code, 2 runs (65 atoms): 2,834 to 5,277 s each on 16 vCPUs (Intel Xeon).", "RPBE relaxation of a bulk metal in the DFT code (2 atoms): 8 s on 8 vCPUs (AMD EPYC).", "RPBE relaxation of a clean slab, 2 runs (64 atoms): 275 to 700 s each on 16 vCPUs (AMD EPYC).", "RPBE single point of a clean slab, with the search for lower states, in the DFT code (64 atoms): 971 s on 16 vCPUs (AMD EPYC).", "RPBE states of a free atom in the DFT code (1 atoms): 18 s on 8 vCPUs (AMD EPYC).", "RPBE points that settle a minimum, and its search for lower states, in the DFT code (65 atoms): 3,508 s on 16 vCPUs (Intel Xeon).", "RPBE points that settle a saddle, and its search for lower states, in the DFT code, 2 runs (65 atoms): 1,523 to 2,520 s each on 16 vCPUs (AMD EPYC, Intel Xeon)."]}